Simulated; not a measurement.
{"formula": "BaY2CuO5", "space_group": "Pnma", "property": "band gap and magnetic moments under pressure", "method": {"name": "r²SCAN, from cells of slightly less and more volume with the shape and atoms relaxed, at 0 K", "program": "dft", "known_error": "In our tests of r²SCAN on nine mostly stiff crystals without moments, the gap's dE/d ln V was on average 1.0 eV from the measured one and its dE/dP 7 meV per GPa, though a soft crystal's error per GPa can be many times that, and those tests say nothing of a magnet's slopes."}, "notes": ["The remaining notes are on the crystal's structure and ground state.", "r²SCAN can choose the wrong magnetic order, or give one to a crystal that really has none."], "caution": "Some of these results are doubtful; see the notes after them.", "structure": {"cell": {"a": 12.16, "b": 5.661, "c": 7.154}, "sites": [["Ba", "4c", 0.095, 0.25, 0.0687], ["Y", "4c", 0.2123, 0.25, 0.6146], ["Y", "4c", 0.4258, 0.25, 0.8962], ["Cu", "4c", 0.3394, 0.25, 0.2834], ["O", "4c", 0.3999, 0.25, 0.5816], ["O", "8d", 0.0677, 0.5073, 0.6646], ["O", "8d", 0.228, 0.005, 0.3549]], "relaxed_in": "r²SCAN", "starting_structure": "a measured one from the Crystallography Open Database"}, "values": {"gap_slope_with_pressure_meV_per_GPa": 1.2, "gap_slope_with_log_volume_eV": -0.16, "least_direct_gap_slope_with_log_volume_eV": -0.15, "log_moment_slope_with_log_volume": 0.04, "hydrostatic_bulk_modulus_GPa": 131}, "ground_state": {"method": "r²SCAN", "program": "dft", "energy_above_hull_meV_per_atom": 0, "band_gap_eV": 1.61, "magnetic_order": "antiferromagnetic"}, "notes_on_the_results": {"notes": ["With 2% less and more volume (steps of 0.02 in ln V), and the shape and atoms relaxed, in the same magnetic order, the pressure changes by +2.75 and −2.47 GPa, which is a bulk modulus of 131 GPa. Each 1% of volume changes a by 0.28%, b by 0.26% and c by 0.46%.", "The r²SCAN gap changes by +2 meV when squeezed and by −5 meV when stretched, so dE/d ln V is −0.16 eV and dE/dP is 1.2 meV per GPa. The two sides differ, so that slope is rough.", "The gap stays direct, so the least direct gap has nearly the same slope.", "The integral of the spin density's size, which is 0.13 μB per atom, changes by −0.08% when squeezed and by +0.08% when stretched, so d ln m/d ln V is 0.04.", "A slope of under 1 eV in the volume is within the method's error, so even its sign is unsure.", "The remaining notes are on the crystal's structure and ground state.", "Without a U, the gap in r²SCAN of a compound with moments on an open d shell can be several times too narrow."]}, "run_times": {"this_property": ["r²SCAN relaxation in a fixed cell, 7 runs (72 atoms, 48 k-points, spin-polarised): from 2.0 min (2 steps) to 4.0 min (5 steps) on 16 vCPUs (AMD EPYC), summing to 22 min.", "r²SCAN single point with band energies, 3 runs (72 atoms, 48 k-points, spin-polarised): from 2.5 min (bands at 30 k-points) to 6.5 min (bands at 31 k-points) on 16 vCPUs (AMD EPYC), summing to 12 min.", "Together these used 8.9 vCPU-hours."]}}